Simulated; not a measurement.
{"material": "amorphous Ba₀.₇Sc₀.₃O₁.₁₅ on GaAs", "family": "amorphous insulators on silicon, germanium and other cubic channels", "design": {"channel": "GaAs", "host": "Ba", "guest": "Sc", "share": 0.3, "nitrogen": 0}, "what": "one cell of amorphous Ba₀.₇Sc₀.₃O₁.₁₅", "formula": "Ba32Sc14O53", "method": "Quenched from the melt with the learned potential PET-MAD, which also gave the vibrations, and relaxed with its cell in r²SCAN (our DFT code). The gap with vibrations is from one snapshot, so its difference from the gap at rest is noisy. A gap is at Γ. It passes over one filled level for every 20 anions, and up to as many empty ones that are spread over fewer than ten atoms. Our DFT code is version 0.2.0, and VASP is version 6.6.1, in our patched build r10. PET-MAD gives forces in two ways, as the gradient of its energy and by a quicker direct prediction, which needn't agree with it. This cell was quenched with the gradient, and the glasses in the method's own check against measurements with the direct forces. The optical permittivity is from r²SCAN in VASP.", "check_against_measurements": {"summary": "This method failed its check, against internal photoemission from one group on 12 channels and photoemission from seven groups on silicon. Between channels, a change in the insulator's conduction edge over the channel's valence edge was 0.68 eV off (root mean square), where 0.5 was allowed and predicting no change gives 0.70. A change of insulator was 0.69 eV off for electrons, against 0.64, and 0.87 for holes, against 0.92. Without silica, both were about twice as far off as predicting no change. Against internal photoemission, the conduction edges of insulators other than silica lay 0.5 eV too low on silicon, on average, and 0.5 eV too high on germanium. Barriers for holes were 0.7 eV too high on average, and Al₂O₃'s and HfO₂'s on silicon 0.9 to 2.3 eV too high. Nine of the alloy channels weren't compared, SiGe among them. The channel's gap, which the barrier for electrons subtracts, is unchecked, as are the density, the permittivity and the bonds.", "properties": {}}, "caveats": ["By our own rule, a cell is partly crystallised if its cations' strongest Bragg peak is over half a perfect crystal's. Glassy ones have 0.15 to 0.4 of it, and some lie between.", "The hybrid's gaps of these glasses can miss those of real films by about 2 eV either way. Silica's is 9.9 eV against a measured 8.9 (Afanas'ev and Stesmans, 2000)."], "quench_ps": 14.1, "partly_crystallised": false, "density_g_cm3": 4.669, "optical_permittivity_zz": 3.442, "gap_ev": {"r2scan": 2.942, "hse06": 3.837, "dielectric_dependent_pbe0": 4.897, "dielectric_dependent_pbe0_with_vibrations": 4.683}, "cations": {"Ba": {"anions_around": 5.188, "median_bond_angstrom": 2.681}, "Sc": {"anions_around": 4.357, "median_bond_angstrom": 2.003}}, "largest_force_left_ev_angstrom": 0.032, "structure_from_learned_potential": {"lattice_angstrom": [[12.781, 0.0, 0.0], [0.0, 12.781, 0.0], [0.0, 0.0, 12.781]], "sites_fractional": [["O", 0.8196, 0.1651, 0.2897], ["Ba", 0.5612, 0.303, 0.9062], ["O", 0.5029, 0.841, 0.5964], ["O", 0.9278, 0.6881, 0.4086], ["Ba", 0.296, 0.6663, 0.2076], ["Ba", 0.3076, 0.965, 0.2302], ["O", 0.3371, 0.4991, 0.602], ["Ba", 0.8561, 0.2339, 0.7821], ["O", 0.3364, 0.0117, 0.7094], ["O", 0.7309, 0.1822, 0.9705], ["Ba", 0.3013, 0.845, 0.5804], ["O", 0.4579, 0.8096, 0.2617], ["Sc", 0.0331, 0.4428, 0.793], ["O", 0.9964, 0.3215, 0.1825], ["O", 0.1804, 0.1564, 0.8852], ["Ba", 0.2043, 0.1061, 0.5267], ["Ba", 0.04, 0.6418, 0.9616], ["Ba", 0.8958, 0.0051, 0.6005], ["O", 0.0966, 0.9487, 0.589], ["Ba", 0.5271, 0.9299, 0.4217], ["O", 0.4302, 0.3396, 0.2814], ["O", 0.6391, 0.5005, 0.5472], ["Sc", 0.2044, 0.2746, 0.7924], ["Ba", 0.8086, 0.3832, 0.101], ["O", 0.4752, 0.4896, 0.7841], ["O", 0.4649, 0.7846, 0.9519], ["Sc", 0.8172, 0.7883, 0.4373], ["O", 0.0478, 0.2952, 0.7455], ["O", 0.6983, 0.9362, 0.9612], ["Sc", 0.6117, 0.4644, 0.6994], ["Sc", 0.5716, 0.7065, 0.2748], ["O", 0.17, 0.8139, 0.2368], ["Ba", 0.2857, 0.5961, 0.7737], ["O", 0.7128, 0.3822, 0.7849], ["O", 0.9342, 0.58, 0.7966], ["O", 0.5022, 0.4401, 0.0516], ["Sc", 0.7937, 0.6619, 0.1023], ["O", 0.8692, 0.2061, 0.5863], ["O", 0.683, 0.5935, 0.7713], ["Ba", 0.4861, 0.8954, 0.7805], ["Ba", 0.8108, 0.0485, 0.1072], ["Ba", 0.9981, 0.6995, 0.6482], ["Ba", 0.2247, 0.3273, 0.2858], ["O", 0.8204, 0.7969, 0.592], ["O", 0.1768, 0.6923, 0.5226], ["O", 0.8622, 0.9332, 0.4033], ["Ba", 0.5626, 0.6087, 0.9476], ["O", 0.3374, 0.0018, 0.4266], ["Ba", 0.0677, 0.8886, 0.0712], ["Ba", 0.0337, 0.3284, 0.5451], ["O", 0.9158, 0.3973, 0.9002], ["O", 0.5185, 0.3293, 0.6365], ["Sc", 0.3125, 0.7885, 0.9422], ["Sc", 0.1974, 0.5402, 0.5399], ["O", 0.2579, 0.6491, 0.9877], ["O", 0.6628, 0.9922, 0.2528], ["O", 0.5495, 0.0969, 0.8217], ["Ba", 0.465, 0.4495, 0.4577], ["Ba", 0.5561, 0.9015, 0.0935], ["O", 0.097, 0.5136, 0.6569], ["O", 0.8107, 0.0253, 0.7835], ["O", 0.1631, 0.4519, 0.4224], ["Ba", 0.5555, 0.1794, 0.2451], ["O", 0.2739, 0.2685, 0.6484], ["O", 0.6591, 0.3836, 0.246], ["Sc", 0.7562, 0.0431, 0.3605], ["O", 0.7608, 0.561, 0.986], ["Ba", 0.4746, 0.1288, 0.6374], ["Sc", 0.523, 0.439, 0.2053], ["O", 0.0823, 0.207, 0.3867], ["Sc", 0.6926, 0.0623, 0.8768], ["O", 0.4401, 0.0799, 0.1275], ["O", 0.4982, 0.5711, 0.2901], ["Sc", 0.8028, 0.509, 0.8456], ["Ba", 0.8365, 0.8283, 0.8578], ["O", 0.9944, 0.0604, 0.0659], ["Ba", 0.0294, 0.5283, 0.2848], ["O", 0.6722, 0.7328, 0.3954], ["Ba", 0.0394, 0.2323, 0.0053], ["O", 0.2035, 0.4928, 0.1807], ["O", 0.2588, 0.9214, 0.9985], ["O", 0.2985, 0.7898, 0.7867], ["O", 0.8529, 0.5558, 0.1934], ["O", 0.6472, 0.7073, 0.1402], ["Ba", 0.6413, 0.7029, 0.6054], ["Ba", 0.3605, 0.0959, 0.9411], ["Ba", 0.074, 0.8311, 0.4048], ["Ba", 0.2985, 0.4484, 0.0148], ["O", 0.8995, 0.7595, 0.0469], ["Ba", 0.7289, 0.2801, 0.4929], ["Sc", 0.3875, 0.3749, 0.7012], ["O", 0.6468, 0.0984, 0.4587], ["O", 0.0344, 0.8027, 0.8496], ["O", 0.3604, 0.301, 0.8442], ["Sc", 0.9519, 0.252, 0.3113], ["Ba", 0.7619, 0.5243, 0.3702], ["O", 0.8991, 0.375, 0.3941], ["Ba", 0.1532, 0.962, 0.7941], ["O", 0.168, 0.4296, 0.8657]]}, "structure_after_r2scan": {"lattice_angstrom": [[12.673, 0.271, -0.081], [0.271, 12.818, -0.154], [-0.081, -0.154, 12.864]], "sites_fractional": [["O", 0.8261, 0.158, 0.291], ["Ba", 0.565, 0.3047, 0.8989], ["O", 0.5067, 0.8467, 0.5976], ["O", 0.9331, 0.6822, 0.4056], ["Ba", 0.2956, 0.6605, 0.2023], ["Ba", 0.3054, 0.9644, 0.2361], ["O", 0.3316, 0.4937, 0.6023], ["Ba", 0.8621, 0.2336, 0.7824], ["O", 0.3317, 0.0126, 0.7211], ["O", 0.7354, 0.1868, 0.9646], ["Ba", 0.3009, 0.8492, 0.5857], ["O", 0.4574, 0.8155, 0.263], ["Sc", 0.0314, 0.4446, 0.7871], ["O", 0.987, 0.3231, 0.1827], ["O", 0.1851, 0.1657, 0.8902], ["Ba", 0.1945, 0.1059, 0.527], ["Ba", 0.0488, 0.633, 0.9673], ["Ba", 0.893, 0.0021, 0.5998], ["O", 0.096, 0.9466, 0.591], ["Ba", 0.5308, 0.9316, 0.4259], ["O", 0.4256, 0.3455, 0.2815], ["O", 0.6359, 0.5019, 0.5492], ["Sc", 0.2085, 0.2753, 0.7908], ["Ba", 0.7975, 0.3832, 0.0975], ["O", 0.4709, 0.489, 0.7862], ["O", 0.4703, 0.7925, 0.9522], ["Sc", 0.8187, 0.7824, 0.4354], ["O", 0.0522, 0.296, 0.7395], ["O", 0.7017, 0.9411, 0.9618], ["Sc", 0.6086, 0.4667, 0.6996], ["Sc", 0.5701, 0.7074, 0.274], ["O", 0.1707, 0.813, 0.2365], ["Ba", 0.2794, 0.6012, 0.7704], ["O", 0.7172, 0.3851, 0.7808], ["O", 0.9314, 0.5847, 0.7991], ["O", 0.507, 0.4361, 0.0529], ["Sc", 0.7901, 0.6595, 0.1016], ["O", 0.8724, 0.204, 0.5877], ["O", 0.6755, 0.5958, 0.773], ["Ba", 0.4909, 0.8966, 0.7846], ["Ba", 0.8131, 0.058, 0.1042], ["Ba", 0.0015, 0.7043, 0.6555], ["Ba", 0.2218, 0.3274, 0.2775], ["O", 0.8236, 0.7939, 0.5893], ["O", 0.1788, 0.6915, 0.5343], ["O", 0.865, 0.9241, 0.4038], ["Ba", 0.5561, 0.6084, 0.9482], ["O", 0.3378, 0.0025, 0.4363], ["Ba", 0.0684, 0.8859, 0.0691], ["Ba", 0.0303, 0.3323, 0.5411], ["O", 0.9196, 0.4, 0.8962], ["O", 0.5207, 0.3311, 0.6358], ["Sc", 0.317, 0.7915, 0.9426], ["Sc", 0.1918, 0.5382, 0.5386], ["O", 0.2737, 0.6496, 0.9864], ["O", 0.6708, 0.9935, 0.2453], ["O", 0.5503, 0.0973, 0.8228], ["Ba", 0.4625, 0.453, 0.4578], ["Ba", 0.5606, 0.9036, 0.0967], ["O", 0.0885, 0.5116, 0.6499], ["O", 0.816, 0.0219, 0.7832], ["O", 0.1628, 0.4531, 0.4163], ["Ba", 0.5538, 0.1785, 0.2539], ["O", 0.2804, 0.2627, 0.6481], ["O", 0.6566, 0.3772, 0.251], ["Sc", 0.762, 0.0388, 0.3565], ["O", 0.7555, 0.5583, 0.9863], ["Ba", 0.4599, 0.1286, 0.6435], ["Sc", 0.5207, 0.437, 0.2065], ["O", 0.0861, 0.2096, 0.3806], ["Sc", 0.697, 0.0629, 0.8747], ["O", 0.4337, 0.0807, 0.1384], ["O", 0.4981, 0.5734, 0.2876], ["Sc", 0.8019, 0.5114, 0.8452], ["Ba", 0.8416, 0.8233, 0.8641], ["O", 0.9965, 0.0621, 0.0544], ["Ba", 0.0216, 0.5259, 0.2797], ["O", 0.6715, 0.7326, 0.3951], ["Ba", 0.038, 0.2375, 0.0054], ["O", 0.1944, 0.4937, 0.1664], ["O", 0.2577, 0.9248, 0.9995], ["O", 0.3031, 0.7923, 0.7885], ["O", 0.8396, 0.5521, 0.1953], ["O", 0.6432, 0.7096, 0.1398], ["Ba", 0.6474, 0.7034, 0.6066], ["Ba", 0.3633, 0.0959, 0.9473], ["Ba", 0.0743, 0.8251, 0.4067], ["Ba", 0.3034, 0.4435, 0.0066], ["O", 0.9012, 0.7487, 0.0495], ["Ba", 0.7257, 0.2777, 0.4964], ["Sc", 0.3873, 0.3757, 0.7002], ["O", 0.6496, 0.0983, 0.451], ["O", 0.0438, 0.7978, 0.8601], ["O", 0.3638, 0.3012, 0.8424], ["Sc", 0.9496, 0.2515, 0.3092], ["Ba", 0.7537, 0.5193, 0.37], ["O", 0.8928, 0.3718, 0.3969], ["Ba", 0.1519, 0.965, 0.8017], ["O", 0.1699, 0.4364, 0.8569]]}, "run_times": ["r²SCAN and HSE06 on the channel's crystal in our DFT code (8 atoms): 46 s on 16 vCPUs (Intel Xeon).", "melt and quench of the insulator on the channel with PET-MAD, 10 runs (216 atoms): 477 to 1,431 s each on 16 vCPUs (AMD EPYC, Intel Xeon).", "r²SCAN relaxation of the stack in our DFT code, 10 runs (216 atoms): 334 to 877 s each on 16 vCPUs (AMD EPYC, Intel Xeon).", "melt, quench and vibrations of the glass with PET-MAD, on its energy's gradient, 6 runs (99 atoms): 2,671 to 3,011 s each on 4 vCPUs (AMD EPYC).", "r²SCAN relaxation of the glass in our DFT code, 6 runs (99 atoms): 139 to 672 s each on 16 vCPUs (AMD EPYC, Intel Xeon).", "levels of the glass in our DFT code, once with HSE06 and twice with dielectric-dependent PBE0, 6 runs (99 atoms): 360 to 432 s each on 16 vCPUs (AMD EPYC)."]}